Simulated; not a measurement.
{"formula": "MgPdZnGa2", "space_group": "P2_1/m", "property": "orbital make-up of the electronic states", "method": {"name": "r²SCAN, with Löwdin's projections of the states", "program": "our DFT code", "known_error": "In our tests on 61 crystals, our DFT code and VASP agreed within 0.05 eV on a centre and 1 point on a share nine times in ten, but another choice of orbitals often changes a share by 10 to 60% of itself, and typically moves a centre by 0.1 eV, or by 0.3 for an early metal's d and 0.7 for a metal's p."}, "notes": ["Our DFT code projects the states on free atoms' orbitals, made orthogonal by Löwdin's method, and our own script averages over energy, so counts and shares are approximate.", "A shell's centre is the mean energy of the middle 80% of its filled states, over all its element's atoms, and its marks are the means around their 10% and 90% points. Its count includes its share of the bonds, so a formally empty shell has one too.", "In our tests against measurement (in arXiv:1505.05245 and arXiv:2007.11150), r²SCAN put the d states of Zn and Cd 1.6 to 3.2 eV too high.", "Energies are from the Fermi level, and states are counted down to −12 eV, or −17 for Zn 3d, Ga 4s and Ga 4p. A shell may have gaps between its marks, so its centre is a mean and needn't be a level. Weight in a distant band can pull a mark far out, and the centre too.", "Densities of states are of both spins, and are converged to about 5%, except beside narrow peaks and in dips. Those at the Fermi level are averaged over about 0.1 eV, so beside a steep edge they take in its tail.", "The rest of the states lies in shells that aren't named, such as most elements' outer s, or in no orbital, as between the atoms. Most metals' empty p shells aren't projected on, so their neighbours' counts and shares take in part of that weight."], "structure": {"cell": {"a": 4.951, "b": 4.349, "c": 8.082, "beta": 104.84}, "sites": [["Mg", "2e", -0.0095, 0.25, 0.2333], ["Pd", "2e", 0.8082, 0.25, 0.8843], ["Zn", "2e", 0.8616, 0.25, 0.5467], ["Ga", "2e", 0.3406, 0.25, 0.9716], ["Ga", "2e", 0.3968, 0.25, 0.6254]], "relaxed_in": "r²SCAN", "starting_structure": "a calculated one from the Alexandria database"}, "values": {"filled_shells": {"Pd 4d": {"electrons_per_atom": 9.4, "centre_eV": -4.06, "lower_mark_eV": -5.5, "upper_mark_eV": -2.6}, "Zn 3d": {"electrons_per_atom": 9.9, "centre_eV": -8.13, "lower_mark_eV": -8.5, "upper_mark_eV": -7.8}, "Ga 4s": {"electrons_per_atom": 1.3, "centre_eV": -6.84, "lower_mark_eV": -9.8, "upper_mark_eV": -2.1}, "Ga 4p": {"electrons_per_atom": 2.6, "centre_eV": -3.7, "lower_mark_eV": -8.0, "upper_mark_eV": -0.9}}, "states_at_the_fermi_level_per_eV_per_atom": 0.22, "mean_states_per_eV_per_atom_in_ranges_from_the_fermi_level": {"−1.5 to 0 eV": 0.26, "−0.3 to 0 eV": 0.2, "0 to 0.3 eV": 0.25, "0 to 1.5 eV": 0.29}, "shares_at_the_fermi_level_percent": {"Ga 4p": 54, "Pd 4d": 13, "Ga 4s": 10, "Zn 3d": 1, "the rest": 21}, "states_at_the_fermi_level_per_eV_per_atom_of_its_element": {"Pd 4d": 0.15, "Zn 3d": 0.009, "Ga 4s": 0.056, "Ga 4p": 0.3}}, "ground_state": {"method": "r²SCAN", "program": "our DFT code", "energy_above_hull_meV_per_atom": 41, "magnetic_order": "none"}, "notes_on_the_results": {"notes": ["Within 1.5 eV of the Fermi level the density of states, per eV and atom and averaged over about 0.1 eV, is highest (0.42) at the lower end of that range. Within 1.5 eV of the Fermi level it is lowest (0.19) at −0.30 eV."]}, "run_times": {"this_property": ["Our DFT code, r²SCAN single point with density of states (10 atoms, 320 k-points, 1,890-point k-mesh for the density of states): 43 s on 16 vCPUs (AMD EPYC)."]}}